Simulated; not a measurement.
{"formula": "GeSiS3", "space_group": "P2_1/c", "property": "point defect", "of": {"defect": "interstitial H"}, "method": {"name": "HSE06 supercell at one k-point, with the atoms held where r²SCAN+rVV10 left them after a search in PBEsol, and corrected for its size", "program": "VASP 6.6.1, with our DFT code for the band gap and the permittivities, and pydefect 0.10.1 for the correction", "known_error": "Hydrogen's levels were 0.09 eV from measured ones on average in eight semiconductors."}, "notes": ["Charges from +1 to −1 were calculated, in a supercell of 60 atoms whose images lie 10.5 Å apart. There, at one mean-value k-point, away from Γ, VASP relaxed twelve defect structures with PBEsol, and then, with r²SCAN+rVV10, the best at each charge that the defect held. A relaxation stops, often at its first step in the second functional, once it is predicted to gain under 4 meV more in the first or 8 meV in the second, and that gain is counted. One that runs out of steps may have up to 50 meV left. The size correction (after Kumagai and Oba) uses a static permittivity of 5.9 to 14.5 by axis.", "Only its likeliest places were calculated, so a lower one may have been missed. Only the nearest neighbours are listed, so longer bonds may be left out.", "The remaining notes are on the crystal's structure and ground state.", "The gap in r²SCAN+rVV10 is typically 20 to 30% too narrow, by our tests."], "caution": "Some of these results are doubtful; see the notes after them.", "values": {"host_band_gap_eV": 2.9, "stable_charges": [1, -1], "transition_levels": [{"charges": "+1/-1", "above_valence_band_eV": 1.47, "below_conduction_band_eV": 1.42}]}, "structure": {"cell": {"a": 7.05, "b": 10.491, "c": 6.562, "beta": 107.14}, "sites": [["Ge", "4e", 0.1244, 0.0429, 0.2774], ["Si", "4e", 0.3083, 0.7245, 0.4861], ["S", "4e", 0.0492, 0.664, 0.9], ["S", "4e", 0.2169, 0.5296, 0.4398], ["S", "4e", 0.5084, 0.7355, 0.8039]], "relaxed_in": "r²SCAN+rVV10", "starting_structure": "a calculated one from the Alexandria database"}, "ground_state": {"method": "r²SCAN+rVV10", "program": "our DFT code", "energy_above_hull_meV_per_atom": 26, "magnetic_order": "none"}, "notes_on_the_results": {"notes": ["VASP then ran HSE06 on three of the defect's structures and on the perfect cell, with the atoms held. Those are the states that were stable in r²SCAN or might become so, and the hybrid hasn't tested any other charge. The valence-band top is the perfect cell's highest level, moved by r²SCAN's step from its k-point to the true top, and the gap of 2.9 eV is HSE06's by our DFT code.", "As the Fermi level rises through the gap, the defect's charge goes from +1 to −1. (+1/−1) lies 1.47 eV above the valence-band top and 1.42 eV below the conduction-band bottom. It takes more than one electron at once (negative U), and there the charge 0 lies 0.40 eV higher.", "Counting from the valence-band top, the study from r²SCAN+rVV10's energies, in the same gap, has (+1/−1) at 1.33 eV.", "At a charge of +1, it has 1 S at 1.36 Å. At a charge of −1, it has 1 Ge at 1.64 Å, and one Ge atom has moved 0.8 Å towards it.", "HSE06 often makes so wide a gap too narrow, by a few tenths of an eV or, in the widest, by over 2 eV, so levels may lie further from one edge or both than is given, and one just inside the true gap may be missed."]}, "run_times": {"this_property": ["Our DFT code, r²SCAN single point, 2 runs (20 atoms): 10 s (24 k-points) and 17 s (90 k-points) on 4 vCPUs (Intel Xeon 6975P-C).", "Our DFT code, r²SCAN single point with band energies, 3 runs (20 atoms, 24 k-points): from 11 s (bands at 17 k-points) to 36 s (bands at 78 k-points) on 4 vCPUs, summing to 65 s.", "Our DFT code, r²SCAN single point with band energies (20 atoms, 48 k-points, bands at 4 k-points): 3 s on one H100 GPU.", "Our DFT code, HSE06 single point with band energies (20 atoms, 24 k-points, bands at 2 k-points): 3.9 min on 16 vCPUs (AMD EPYC).", "Our DFT code, r²SCAN DFPT Γ-point phonons, permittivity and Born charges with their ground state (20 atoms, 32 k-points, further k-points of its own for the field's response): 2.5 min on 4 vCPUs (AMD EPYC 9R45).", "pydefect, finite-size charge corrections, 14 runs: 2 to 4 s each on 4 vCPUs (AMD EPYC), summing to 40 s.", "Its runs, timed or not, include those on the perfect crystal, and the semilocal search for the defect's structures."]}}